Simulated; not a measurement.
{"formula": "C14H9Cl2NO", "space_group": "P2_1", "property": "relaxed structure and formation energy", "method": {"name": "r²SCAN+rVV10", "program": "dft", "known_error": "On molecular and organic crystals with hydrogen in our tests, none with a Hubbard U, it put 14 formation energies 0.1 eV per atom below their measured enthalpies, and made volumes 5% too small, on average. Its competing phases and elements may have used any of our builds. Put on one zero, their energies agreed within 0.13 meV per atom in nine of ten, but about one magnetic run in fifty ended in another state."}, "notes": ["A learned potential took the relaxation's first steps, and DFT finished it. No distortion of lower symmetry was looked for, except any that an order of spins or orbitals brings, so the crystal may be unstable against one.", "The hull is built from a list of measured and predicted phases of these elements, in the same method. Most of those were relaxed by a learned potential and then loosely by DFT, which in a few left the potential's cell as it was.", "The formation energy leaves out zero-point energy, which matters with so much hydrogen.", "The cohesive energy is relative to free atoms, and not to free molecules.", "An organic compound can lie far above the hull and still keep, since its bonds change only over high barriers.", "The groups are judged by their atoms' distances, and leave out bonds to metals.", "A label such as C1 counts that element's sites, in the structure's order.", "The formation energy is relative to graphite, H₂ molecules, O₂ molecules, N₂ molecules and Cl₂ molecules.", "Our list of phases has no other structure of this formula, so none was compared.", "In a crystal of molecules, the gap in r²SCAN+rVV10 was typically 35 to 45% narrower than by G₀W₀ in our tests."], "structure": {"cell": {"a": 7.018, "b": 7.932, "c": 10.768, "beta": 104.8}, "sites": [["C", "2a", 0.0119, 0, 0.4929], ["C", "2a", 0.0388, 0.4625, 0.3938], ["C", "2a", 0.1184, 0.4603, 0.6237], ["C", "2a", 0.1845, 0.9533, 0.9745], ["C", "2a", 0.1863, 0.1295, 0.9764], ["C", "2a", 0.2196, 0.3903, 0.3956], ["C", "2a", 0.301, 0.3858, 0.6292], ["C", "2a", 0.3154, 0.8673, 0.0712], ["C", "2a", 0.3166, 0.216, 0.0749], ["C", "2a", 0.35, 0.3547, 0.5131], ["C", "2a", 0.3464, 0.6833, 0.0972], ["C", "2a", 0.4475, 0.9568, 0.1682], ["C", "2a", 0.4507, 0.1311, 0.1731], ["C", "2a", 0.4861, 0.1762, 0.7818], ["H", "2a", 0.0672, 0.9909, 0.6961], ["H", "2a", 0.0829, 0.884, 0.8987], ["H", "2a", 0.0887, 0.2005, 0.9002], ["H", "2a", 0.1533, 0.0559, 0.4957], ["H", "2a", 0.2175, 0.6209, 0.116], ["H", "2a", 0.2629, 0.3635, 0.3082], ["H", "2a", 0.3179, 0.3524, 0.0747], ["H", "2a", 0.3864, 0.6138, 0.0199], ["H", "2a", 0.4472, 0.7003, 0.7516], ["O", "2a", 0.4102, 0.0524, 0.7235], ["N", "2a", 0.4338, 0.3422, 0.7464], ["Cl", "2a", 0.0512, 0.5024, 0.7647], ["Cl", "2a", 0.42, 0.7752, 0.4826]], "relaxed_in": "r²SCAN+rVV10", "before_relaxation": {"source": "a measured one from the Crystallography Open Database", "space_group": "P2_1", "cell": {"a": 7.141, "b": 8.024, "c": 11.051, "beta": 105.79}, "sites": [["C", "2a", 0.0126, 0, 0.493], ["C", "2a", 0.0386, 0.4651, 0.3972], ["C", "2a", 0.1176, 0.4619, 0.622], ["C", "2a", 0.1899, 0.9703, 0.9805], ["C", "2a", 0.1927, 0.1445, 0.986], ["C", "2a", 0.2172, 0.3965, 0.401], ["C", "2a", 0.2984, 0.3916, 0.629], ["C", "2a", 0.3195, 0.8817, 0.0743], ["C", "2a", 0.3226, 0.2258, 0.0839], ["C", "2a", 0.3471, 0.3614, 0.5169], ["C", "2a", 0.3501, 0.6986, 0.0961], ["C", "2a", 0.4503, 0.9678, 0.1714], ["C", "2a", 0.4552, 0.1393, 0.1796], ["C", "2a", 0.4839, 0.1882, 0.7835], ["H", "2a", 0.0507, 0.9889, 0.6819], ["H", "2a", 0.1006, 0.9138, 0.9135], ["H", "2a", 0.105, 0.2072, 0.9222], ["H", "2a", 0.135, 0.0492, 0.4964], ["H", "2a", 0.2312, 0.6445, 0.1071], ["H", "2a", 0.2512, 0.3735, 0.3253], ["H", "2a", 0.3217, 0.3442, 0.0862], ["H", "2a", 0.3865, 0.6449, 0.0251], ["H", "2a", 0.4558, 0.6957, 0.7533], ["O", "2a", 0.4101, 0.0646, 0.7286], ["N", "2a", 0.4318, 0.351, 0.7461], ["Cl", "2a", 0.051, 0.5022, 0.7588], ["Cl", "2a", 0.4262, 0.783, 0.4775]]}}, "values": {"formation_energy_eV_per_atom": -0.091, "energy_above_hull_meV_per_atom": 269, "cohesive_energy_eV_per_atom": 5.25, "band_gap_eV": 3.78, "gap_is_direct": false, "least_direct_gap_eV": 3.79, "density_g_per_cm3": 1.59, "volume_Å3_per_atom": 10.73, "magnetic_order": "none", "covalent_groups_of_non_metals_per_formula_unit": {"C14H9Cl2NO": 1}, "dimensions_of_bonding": 0, "is_polar": true, "nearest_neighbours_Å": {"C–H": 1.08, "C–O": 1.21, "C–C": 1.38, "C–N": 1.39, "C–Cl": 1.72}, "neighbours": {"C1, C2, C4, C5, C6, C9 and C13": "1 H at 1.08 to 1.09 Å and 2 C at 1.38 to 1.40 Å (C–C–C 117 to 122°)", "C3 and C10": "2 C at 1.39 to 1.40 Å (121 to 122° apart) and 1 Cl at 1.72 to 1.73 Å", "C7 and C12": "2 C at 1.38 to 1.40 Å and 1 N at 1.40 to 1.41 Å", "C8": "3 C (1 at 1.38, 1 at 1.40 and 1 at 1.49 Å)", "C11": "2 H at 1.09 Å (107° apart) and 2 C at 1.49 and 1.52 Å (C–C–C 104°)", "C14": "1 O at 1.21 Å, 1 N at 1.39 Å and 1 C at 1.52 Å", "H1, H2, H3, H4, H5, H6, H7, H8 and H9": "1 C at 1.08 to 1.09 Å", "O": "1 C at 1.21 Å", "N": "3 C (1 at 1.39, 1 at 1.40 and 1 at 1.41 Å)", "Cl1 and Cl2": "1 C at 1.72 to 1.73 Å"}, "lowest_mixture_of_other_formulas": [{"formula": "C", "share_of_atoms": 0.5}, {"formula": "NH4Cl", "space_group": "P-43m", "share_of_atoms": 0.222, "formation_energy_eV_per_atom": -0.706, "structure_is_from": "the Materials Project"}, {"formula": "(H3O)Cl", "space_group": "R3m", "share_of_atoms": 0.185, "formation_energy_eV_per_atom": -0.969, "structure_is_from": "the Materials Project"}, {"formula": "CH4", "space_group": "I-43m", "share_of_atoms": 0.093, "formation_energy_eV_per_atom": -0.258, "structure_is_from": "the Materials Project"}], "energy_above_that_mixture_meV_per_atom": 269}, "measured": ["Measured at 173 K: a = 7.141 Å, b = 8.024 Å, c = 11.051 Å and β = 105.79° (Hanif et al., Acta Crystallographica E, 2009; COD 2221102). The relaxed volume is 4.9% smaller. In the measured cell, the relaxed fractional coordinates put every atom but H within 0.12 Å of its measured place, and every H within 0.25 Å. A measured place of H is often rough, above all where it was found with X-rays, which hardly see H and put it too near the atom that it is bonded to."], "notes_on_the_results": {"notes": ["The strongest bonds, judged by their lengths, form separate C₁₄H₉ONCl₂ groups, and the shortest contact between those is H–H at 2.20 Å. Between atoms other than H it is C–O at 3.16 Å.", "No moments survive from a start with parallel spins.", "The band gap is indirect, from the zone-boundary point k = (0, 0, 0.5) to a point near k = (0, 0.27, 0). The least direct gap lies at Γ. Here k is in the reciprocal axes of the conventional cell."]}, "run_times": {"relaxation_and_ground_state": ["The learned potential PET-MAD, first guess at the structure, which DFT may not use (54 atoms): 22 s on 4 vCPUs (Intel Xeon).", "r²SCAN+rVV10 single point (54 atoms, 18 k-points, spin-polarised): 23 s on 16 vCPUs (Intel Xeon).", "r²SCAN+rVV10 relaxation, 3 runs (54 atoms): from 21 s (24 k-points, 2 steps) to 62 s (18 k-points, 13 steps) on 16 vCPUs (Intel Xeon), summing to 2.0 min.", "r²SCAN+rVV10 single point with band energies, 2 runs (54 atoms, 24 k-points): 18 s (bands at 31 k-points) and 26 s (bands at 70 k-points) on 16 vCPUs.", "Together these used 52 vCPU-minutes."]}}